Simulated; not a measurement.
{"formula": "CuSn", "space_group": "P6_3/mmc", "property": "vacancy", "of": {"defect": "Cu vacancy", "charge": 0}, "method": {"name": "r²SCAN supercell, relaxed in a fixed cell", "program": "dft", "known_error": "In 25 pure metals the vacancy's energy was 0.3 eV from the measured one on average and up to 1.1 eV off; no alloy or metallic compound was checked, and of magnetic compounds only two oxides, whose O vacancies were 0.3 and 0.9 eV too high."}, "notes": ["It is in a supercell of 48 atoms that repeats every 9.7 Å.", "The values leave out spin–orbit coupling.", "The remaining notes are on the crystal's structure and ground state.", "r²SCAN puts grey tin, the reference for Sn, about 0.1 eV per atom too far below white tin, the metal (against the real difference in Mehl et al., arXiv:2010.07168). So a metal's formation energy can be about 0.1 eV too high for each Sn atom, as our fit to measured intermetallics also finds, with a wide scatter. That changes its energy above the hull only where elemental Sn is a competing phase."], "caution": "Some of these results are doubtful; see the notes after them.", "structure": {"cell": {"a": 4.135, "c": 5.021}, "sites": [["Cu", "2a", 0, 0, 0], ["Sn", "2c", "1/3", "2/3", 0.25]], "relaxed_in": "r²SCAN", "starting_structure": "a calculated one from the Materials Project"}, "values": {"formation_energy_with_its_atom_put_in_its_element_eV": 0.51, "the_same_with_no_atom_moved_eV": 0.63, "element_as": "fcc Cu (space group Fm-3m)", "change_of_net_moment_muB": 0.0}, "ground_state": {"method": "r²SCAN", "program": "dft", "energy_above_hull_meV_per_atom": 11, "magnetic_order": "none"}, "notes_on_the_results": {"notes": ["Relaxing moves the nearest atoms: 2 Cu by 0.02 Å outwards on average; 6 Sn by 0.09 Å inwards on average.", "A learned potential (PET-OMat) gave DFT its first guess, and found no other low minimum by pushing the atoms around this vacancy.", "The crystal lies above a mixture that has elemental Cu, so Cu's chemical potential in it may be above the element's, which would raise the energy by as much."]}, "run_times": {"this_property": ["The learned potential PET-OMat, relaxations of a supercell with a vacancy (47 atoms, 1 defect position): 18 s on 16 vCPUs (Intel Xeon).", "r²SCAN relaxation in a fixed cell, 2 runs (3×3×3 k-mesh, 4 steps): 21 s (47 atoms) and 23 s (48 atoms) on 16 vCPUs (AMD EPYC).", "r²SCAN single point, 4 runs (47 atoms): from 18 s (3×3×3 k-mesh) to 60 s (160 k-points) on 16 vCPUs (AMD EPYC), summing to 2.5 min.", "r²SCAN single point, 2 runs (4 atoms): 7 s (324 k-points) and 22 s (1,920 k-points) on 4 vCPUs (AMD EPYC).", "Together these used 58 vCPU-minutes.", "Its runs, timed or not, include those on the perfect crystal, but not any shared ones behind its element's energy."]}}